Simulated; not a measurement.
{"formula": "Zr3TaZn8", "space_group": "R3m", "property": "relaxed structure and formation energy", "method": {"name": "r²SCAN", "program": "dft", "known_error": "On alloys and other crystals with few anions or none in our tests, it missed measured formation enthalpies by 0.05 eV per atom and volumes by 1.5% on average. Its competing phases and elements may have used any of our builds. Put on one zero, their energies agreed within 0.13 meV per atom in nine of ten, but about one magnetic run in fifty ended in another state."}, "notes": ["A learned potential took the relaxation's first steps, and DFT finished it. No distortion of lower symmetry was looked for, except any that an order of spins or orbitals brings, so the crystal may be unstable against one.", "The values with spin–orbit coupling rest on a further run, with no atom moved and the spins started along c. All the others leave it out.", "The hull is built from a list of measured and predicted phases of these elements, in the same method. Most of those were relaxed by a learned potential and then loosely by DFT, which in a few left the potential's cell as it was.", "In our tests the cohesive energies of 22 transition metals missed by 0.4 eV per atom on average, and a compound carries its elements' errors in proportion.", "The states at the Fermi level are averaged over about 0.1 eV.", "A label such as Zr1 counts that element's sites, in the structure's order.", "The formation energy is relative to ω-Zr (lower in r²SCAN than its usual form), bcc Ta and hcp Zn.", "Our list of phases has no other structure of this formula, so none was compared.", "r²SCAN can give a metal moments that are too large, or that the real one lacks, and can choose the wrong order."], "values": {"formation_energy_eV_per_atom": -0.294, "energy_above_hull_meV_per_atom": 27, "cohesive_energy_eV_per_atom": 3.36, "band_gap_eV": 0.0, "states_at_fermi_level_per_eV_per_atom": 0.39, "unenhanced_sommerfeld_coefficient_mJ_per_K2_per_mol_of_atoms": 0.92, "density_g_per_cm3": 8.44, "volume_Å3_per_atom": 16.02, "magnetic_order": "antiferromagnetic", "kind_of_order_is_decided_in_this_method": true, "net_moment_μB_per_formula_unit": 0.0, "formation_energy_with_spin_orbit_eV_per_atom": -0.294, "band_gap_with_spin_orbit_eV": 0.0, "states_at_fermi_level_with_spin_orbit_per_eV_per_atom": 0.4, "dimensions_of_bonding": 3, "is_polar": true, "nearest_neighbours_Å": {"Zn–Zn": 2.53, "Zr–Zn": 2.95, "Ta–Zn": 2.97}, "neighbours": {"Zr1": "12 Zn (3 at 2.95, 6 at 3.00 and 3 at 3.02 Å), 1 Zr at 3.15 Å and 3 Ta at 3.16 Å", "Zr2": "12 Zn (3 at 3.02 and 9 at 3.05 Å) and 4 Zr (1 at 3.15 and 3 at 3.17 Å)", "Zr3": "12 Zn (6 at 3.02, 3 at 3.03 and 3 at 3.10 Å), 1 Ta at 3.05 Å and 3 Zr at 3.17 Å", "Ta": "12 Zn (6 at 2.97, 3 at 2.99 and 3 at 3.03 Å) and 4 Zr (1 at 3.05 and 3 at 3.16 Å)", "Zn1": "6 Zn (3 at 2.53 and 3 at 2.54 Å), 3 Zr at 3.02 Å and 3 Ta at 3.03 Å [icosahedron]", "Zn2": "6 Zn at 2.60 Å and 6 Zr (3 at 3.02 and 3 at 3.03 Å) [icosahedron]", "Zn3": "6 Zn at 2.53 to 2.60 Å, 4 Zr (1 at 2.95, 2 at 3.02 and 1 at 3.05 Å) and 2 Ta at 2.97 Å [icosahedron]", "Zn4": "6 Zn (1 at 2.54, 2 at 2.55 and 3 at 2.60 Å), 1 Ta at 2.99 Å and 5 Zr (2 at 3.00, 2 at 3.05 and 1 at 3.10 Å) [icosahedron]"}, "lowest_mixture_of_other_formulas": [{"formula": "ZrZn2", "space_group": "Fd-3m", "share_of_atoms": 0.75, "formation_energy_eV_per_atom": -0.374, "structure_is_from": "the Materials Project"}, {"formula": "TaZn2", "space_group": "P6_3/mmc", "share_of_atoms": 0.25, "formation_energy_eV_per_atom": -0.16, "structure_is_from": "the Materials Project"}], "energy_above_that_mixture_meV_per_atom": 27}, "structure": {"cell": {"a": 5.153, "c": 25.091}, "sites": [["Zr", "3a", 0, 0, 0], ["Zr", "3a", 0, 0, 0.1256], ["Zr", "3a", 0, 0, 0.5021], ["Ta", "3a", 0, 0, 0.6236], ["Zn", "3a", 0, 0, 0.3127], ["Zn", "3a", 0, 0, 0.8128], ["Zn", "9b", 0.166, 0.834, 0.8981], ["Zn", "9b", 0.1683, 0.8317, 0.3942]], "relaxed_in": "r²SCAN", "before_relaxation": {"source": "a calculated one, made by putting other elements into a structure from the Materials Project or the Crystallography Open Database and relaxing it with the learned potential PET-OMat", "space_group": "R3m", "cell": {"a": 5.185, "c": 25.39}, "sites": [["Zr", "3a", 0, 0, 0], ["Zr", "3a", 0, 0, 0.1267], ["Zr", "3a", 0, 0, 0.504], ["Ta", "3a", 0, 0, 0.6269], ["Zn", "3a", 0, 0, 0.314], ["Zn", "3a", 0, 0, 0.8144], ["Zn", "9b", 0.1665, 0.8335, 0.8988], ["Zn", "9b", 0.1677, 0.8323, 0.3965]]}}, "run_times": {"relaxation_and_ground_state": ["The learned potential PET-MAD, first guess at the structure, which DFT may not use (12 atoms): 15 s on 4 vCPUs (AMD EPYC).", "r²SCAN single point, 7 runs (12 atoms): from 15 s (196 k-points, light settings) to 37 s (196 k-points, spin-polarised, light settings) on 4 vCPUs (AMD EPYC), summing to 3.5 min.", "r²SCAN single point, 15 runs (spin-polarised): from 15 s (24 atoms, 98 k-points, light settings) to 52 s (24 atoms, 100 k-points, light settings) on 16 vCPUs (AMD EPYC), summing to 7.9 min.", "r²SCAN relaxation (12 atoms, 242 k-points, spin-polarised, 5 steps): 21 s on 16 vCPUs (AMD EPYC).", "r²SCAN single point with band energies (24 atoms, 256 k-points, bands at 88 k-points, spin-polarised): 1.7 min on 16 vCPUs (AMD EPYC).", "r²SCAN single point with density of states (24 atoms, 64 k-points, 512-point k-mesh for the density of states, spin-polarised): 37 s on 16 vCPUs (AMD EPYC).", "r²SCAN+SOC single point with density of states (24 atoms, 64 k-points, 512-point k-mesh for the density of states): 2.2 min on 16 vCPUs (AMD EPYC).", "Together these used 3.6 vCPU-hours."]}}